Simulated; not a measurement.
{"series": "Permittivity and gap: perovskite SrTiO₃ with n times 1 Ba for Sr, with its cations in a quasi-random order, as a (001) film at 0% biaxial strain", "what_changes": "the share", "about": "These values are gathered from the members' own records, and the series may have further members that aren't given here. A pair of members is compared in the methods that have both. The methods disagree on it if two put it in opposite orders, each by more than any stated margin, and it's otherwise too close to tell if one is within that margin. Signs are counted likewise. A percentage is null where the mean size is within the margin. Agreement between methods doesn't show that they're right.", "quantities": [{"quantity": "1000 over the static permittivity normal to the film", "methods_and_checks": [{"for": ["n = 0"], "about": "DFT in VASP at 0 K, in small ordered cells, from structures that the learned potential PET-MAD proposed. Each functional has its own relaxations. A ferroelectric cell's permittivity is that of one frozen domain. So a dopant or strain that makes it more polar can lower it here, and yet raise it at room temperature, by bringing the Curie point nearer. No such permittivity has a check against measurements. Of the checks against measurements that bear on such cells, r²SCAN+rVV10 passed 2 and missed 3, as the members' records say. Undoped SrTiO₃ is slightly ferroelectric here in r²SCAN+rVV10 and PBEsol, but not in the LDA, so a change that undoes this can raise its permittivity. The real crystal isn't polar even when cold, because of its ions' quantum motion, which is left out here."}, {"for": ["n = 1 in 4 formula units, Sr₃BaTi₄O₁₂", "n = 4 in 8 formula units, Sr₄Ba₄Ti₈O₂₄"], "about": "DFT in VASP at 0 K, in small ordered cells, from structures that the learned potential PET-MAD proposed. Each functional has its own relaxations. A ferroelectric cell's permittivity is that of one frozen domain. So a dopant or strain that makes it more polar can lower it here, and yet raise it at room temperature, by bringing the Curie point nearer. No such permittivity has a check against measurements. Of the checks against measurements that bear on such cells, r²SCAN+rVV10 passed 2 and missed 4, as the members' records say. It missed the check of changes with doping and alloying. A doped cell is one arrangement in one shape of cell, either of which can decide the sign of a change. Undoped SrTiO₃ is slightly ferroelectric here in r²SCAN+rVV10 and PBEsol, but not in the LDA, so a change that undoes this can raise its permittivity. The real crystal isn't polar even when cold, because of its ions' quantum motion, which is left out here."}], "members": [{"member": "n = 0", "note": "By formal charges, its ions' shifts give a polarisation in µC/cm² of 9.3 in r²SCAN+rVV10, 13.9 in PBEsol and 2.3 in the LDA. Its own record lists a doubt.", "PBEsol": 3.6, "LDA": 1.7}, {"member": "n = 1 in 4 formula units, Sr₃BaTi₄O₁₂", "note": "By formal charges, its ions' shifts give a polarisation in µC/cm² of 14 in r²SCAN+rVV10, 16.1 in PBEsol and 9.2 in the LDA. Its own record lists a doubt.", "r²SCAN+rVV10": 4.0, "PBEsol": 4.8, "LDA": 1.8}, {"member": "n = 4 in 8 formula units, Sr₄Ba₄Ti₈O₂₄", "note": "As the cell repeats, its added Ba atoms form an endless network of sites under 4 Å apart. By formal charges, its ions' shifts give a polarisation in µC/cm² of 18.1 in r²SCAN+rVV10, 18.9 in PBEsol and 12.4 in the LDA. Its own record lists a doubt.", "r²SCAN+rVV10": 9.7, "PBEsol": 9.3, "LDA": 4.0}]}, {"quantity": "1000 over the mean static permittivity", "methods_and_checks": [{"for": ["n = 0"], "about": "DFT in VASP at 0 K, in small ordered cells, from structures that the learned potential PET-MAD proposed. Each functional has its own relaxations. A ferroelectric cell's permittivity is that of one frozen domain. So a dopant or strain that makes it more polar can lower it here, and yet raise it at room temperature, by bringing the Curie point nearer. No such permittivity has a check against measurements. Of the checks against measurements that bear on such cells, r²SCAN+rVV10 passed 2 and missed 3, as the members' records say. Undoped SrTiO₃ is slightly ferroelectric here in r²SCAN+rVV10 and PBEsol, but not in the LDA, so a change that undoes this can raise its permittivity. The real crystal isn't polar even when cold, because of its ions' quantum motion, which is left out here."}, {"for": ["n = 1 in 4 formula units, Sr₃BaTi₄O₁₂", "n = 4 in 8 formula units, Sr₄Ba₄Ti₈O₂₄"], "about": "DFT in VASP at 0 K, in small ordered cells, from structures that the learned potential PET-MAD proposed. Each functional has its own relaxations. A ferroelectric cell's permittivity is that of one frozen domain. So a dopant or strain that makes it more polar can lower it here, and yet raise it at room temperature, by bringing the Curie point nearer. No such permittivity has a check against measurements. Of the checks against measurements that bear on such cells, r²SCAN+rVV10 passed 2 and missed 4, as the members' records say. It missed the check of changes with doping and alloying. A doped cell is one arrangement in one shape of cell, either of which can decide the sign of a change. Undoped SrTiO₃ is slightly ferroelectric here in r²SCAN+rVV10 and PBEsol, but not in the LDA, so a change that undoes this can raise its permittivity. The real crystal isn't polar even when cold, because of its ions' quantum motion, which is left out here."}], "members": [{"member": "n = 0", "note": "By formal charges, its ions' shifts give a polarisation in µC/cm² of 9.3 in r²SCAN+rVV10, 13.9 in PBEsol and 2.3 in the LDA. Its own record lists a doubt.", "r²SCAN+rVV10": 2.1, "PBEsol": 4.0, "LDA": 0.5}, {"member": "n = 1 in 4 formula units, Sr₃BaTi₄O₁₂", "note": "By formal charges, its ions' shifts give a polarisation in µC/cm² of 14 in r²SCAN+rVV10, 16.1 in PBEsol and 9.2 in the LDA. Its own record lists a doubt.", "r²SCAN+rVV10": 4.6, "PBEsol": 5.3, "LDA": 2.2}, {"member": "n = 4 in 8 formula units, Sr₄Ba₄Ti₈O₂₄", "note": "As the cell repeats, its added Ba atoms form an endless network of sites under 4 Å apart. By formal charges, its ions' shifts give a polarisation in µC/cm² of 18.1 in r²SCAN+rVV10, 18.9 in PBEsol and 12.4 in the LDA. Its own record lists a doubt.", "r²SCAN+rVV10": 9.2, "PBEsol": 8.8, "LDA": 3.8}], "agreement": {"margin": 0.3, "all methods": {"on_each_member's_sign": {"agree": 3, "disagree": 0}, "on_each_pair's_order": {"agree": 3, "disagree": 0}}, "PBEsol against r²SCAN+rVV10": {"on_each_member's_sign": {"agree": 3, "disagree": 0}, "on_each_pair's_order": {"agree": 3, "disagree": 0}, "mean_difference": 0.733, "mean_absolute_difference_as_percent_of_the_mean_size": 18.9, "mean_absolute_difference_in_changes_between_members_as_percent_of_their_mean_size": 32.4}, "LDA against r²SCAN+rVV10": {"on_each_member's_sign": {"agree": 3, "disagree": 0}, "on_each_pair's_order": {"agree": 3, "disagree": 0}, "mean_difference": -3.13, "mean_absolute_difference_as_percent_of_the_mean_size": 59.1, "mean_absolute_difference_in_changes_between_members_as_percent_of_their_mean_size": 53.5}}}, {"quantity": "the permittivity between fields of ±1 MV/cm normal to the film", "methods_and_checks": [{"for": ["n = 0"], "about": "DFT in VASP at 0 K, in small ordered cells, from structures that the learned potential PET-MAD proposed. Each functional has its own relaxations. Of the checks against measurements that bear on such cells, r²SCAN+rVV10 passed none and missed 1, as the members' records say."}, {"for": ["n = 1 in 4 formula units, Sr₃BaTi₄O₁₂", "n = 4 in 8 formula units, Sr₄Ba₄Ti₈O₂₄"], "about": "DFT in VASP at 0 K, in small ordered cells, from structures that the learned potential PET-MAD proposed. Each functional has its own relaxations. Of the checks against measurements that bear on such cells, r²SCAN+rVV10 passed none and missed 1, as the members' records say. A doped cell is one arrangement in one shape of cell, either of which can decide the sign of a change."}], "members": [{"member": "n = 0", "note": "The field switches it in r²SCAN+rVV10 and PBEsol. Its own record lists a doubt.", "r²SCAN+rVV10": 247.0, "PBEsol": 258.0, "LDA": 247.0}, {"member": "n = 1 in 4 formula units, Sr₃BaTi₄O₁₂", "note": "The field switches it in every functional. Its own record lists a doubt.", "r²SCAN+rVV10": 253.0, "PBEsol": 267.0, "LDA": 236.0}, {"member": "n = 4 in 8 formula units, Sr₄Ba₄Ti₈O₂₄", "note": "As the cell repeats, its added Ba atoms form an endless network of sites under 4 Å apart. The field switches it in every functional. Its own record lists a doubt.", "r²SCAN+rVV10": 273.0, "PBEsol": 282.0, "LDA": 256.0}], "agreement": {"margin": 7.7, "all methods": {"on_each_member's_sign": {"agree": 3, "disagree": 0}, "on_each_pair's_order": {"agree": 2, "disagree": 1}}, "PBEsol against r²SCAN+rVV10": {"on_each_member's_sign": {"agree": 3, "disagree": 0}, "on_each_pair's_order": {"agree": 2, "disagree": 0, "too_close_to_tell": 1}, "mean_difference": 11.3, "mean_absolute_difference_as_percent_of_the_mean_size": 4.4, "mean_absolute_difference_in_changes_between_members_as_percent_of_their_mean_size": 19.2}, "LDA against r²SCAN+rVV10": {"on_each_member's_sign": {"agree": 3, "disagree": 0}, "on_each_pair's_order": {"agree": 2, "disagree": 0, "too_close_to_tell": 1}, "mean_difference": -11.3, "mean_absolute_difference_as_percent_of_the_mean_size": 4.4, "mean_absolute_difference_in_changes_between_members_as_percent_of_their_mean_size": 65.4}}}, {"quantity": "the gap, in eV", "methods_and_checks": [{"for": ["n = 0"], "about": "DFT in VASP at 0 K, in small ordered cells, from structures that the learned potential PET-MAD proposed. Each functional has its own relaxations, but for the hybrids and any G₀W₀, which are on the r²SCAN+rVV10 structures. Of the checks against measurements that bear on such cells, HSE06 passed 1 and missed none, as the members' records say."}, {"for": ["n = 1 in 4 formula units, Sr₃BaTi₄O₁₂", "n = 4 in 8 formula units, Sr₄Ba₄Ti₈O₂₄"], "about": "DFT in VASP at 0 K, in small ordered cells, from structures that the learned potential PET-MAD proposed. Each functional has its own relaxations, but for the hybrids and any G₀W₀, which are on the r²SCAN+rVV10 structures. Of the checks against measurements that bear on such cells, HSE06 passed 1 and missed none, as the members' records say. A doped cell is one arrangement in one shape of cell, either of which can decide the sign of a change."}], "members": [{"member": "n = 0", "note": "Its own record lists a doubt.", "r²SCAN+rVV10": 2.4, "PBEsol": 2.12, "LDA": 1.96, "HSE06": 3.51, "dielectric-dependent hybrid": 3.44}, {"member": "n = 1 in 4 formula units, Sr₃BaTi₄O₁₂", "note": "Its own record lists a doubt.", "r²SCAN+rVV10": 2.4, "PBEsol": 2.03, "LDA": 1.9, "HSE06": 3.51, "dielectric-dependent hybrid": 3.45}, {"member": "n = 4 in 8 formula units, Sr₄Ba₄Ti₈O₂₄", "note": "As the cell repeats, its added Ba atoms form an endless network of sites under 4 Å apart. Its own record lists a doubt.", "r²SCAN+rVV10": 2.51, "PBEsol": 2.12, "LDA": 1.95, "HSE06": 3.62, "dielectric-dependent hybrid": 3.58}], "agreement": {"margin": 0.02, "all methods": {"on_each_member's_sign": {"agree": 3, "disagree": 0}, "on_each_pair's_order": {"agree": 1, "disagree": 0, "too_close_to_tell": 2}}, "PBEsol against r²SCAN+rVV10": {"on_each_member's_sign": {"agree": 3, "disagree": 0}, "on_each_pair's_order": {"agree": 1, "disagree": 0, "too_close_to_tell": 2}, "mean_difference": -0.347, "mean_absolute_difference_as_percent_of_the_mean_size": 14.2, "mean_absolute_difference_in_changes_between_members_as_percent_of_their_mean_size": 100.0}, "LDA against r²SCAN+rVV10": {"on_each_member's_sign": {"agree": 3, "disagree": 0}, "on_each_pair's_order": {"agree": 1, "disagree": 0, "too_close_to_tell": 2}, "mean_difference": -0.5, "mean_absolute_difference_as_percent_of_the_mean_size": 20.5, "mean_absolute_difference_in_changes_between_members_as_percent_of_their_mean_size": 109.1}, "HSE06 against r²SCAN+rVV10": {"on_each_member's_sign": {"agree": 3, "disagree": 0}, "on_each_pair's_order": {"agree": 2, "disagree": 0, "too_close_to_tell": 1}, "mean_difference": 1.11, "mean_absolute_difference_as_percent_of_the_mean_size": 45.6, "mean_absolute_difference_in_changes_between_members_as_percent_of_their_mean_size": 0.0}, "dielectric-dependent hybrid against r²SCAN+rVV10": {"on_each_member's_sign": {"agree": 3, "disagree": 0}, "on_each_pair's_order": {"agree": 2, "disagree": 0, "too_close_to_tell": 1}, "mean_difference": 1.05, "mean_absolute_difference_as_percent_of_the_mean_size": 43.2, "mean_absolute_difference_in_changes_between_members_as_percent_of_their_mean_size": 27.3}}}]}